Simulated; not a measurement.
{"formula": "C12H10N6", "space_group": "P-1", "property": "spin–orbit splittings at the band edges", "method": {"name": "r²SCAN with spin–orbit coupling", "program": "dft", "known_error": "In our tests on 11 semiconductors with no atom heavier than tellurium, r²SCAN's split-off energies were typically 5% under the measured ones (in Carrier and Wei, arXiv:cond-mat/0403409), while its gaps are usually too narrow, and its spin splittings have had only one test against measurement (Sakano et al., arXiv:1205.3005)."}, "notes": ["The bands, and so the gap, were made self-consistent with spin–orbit coupling, with no atom moved.", "The crystal has an inversion, which with time reversal keeps every level twofold, so no band's spins are split.", "Coordinates of k are in the reciprocal axes of the conventional cell."], "caution": "The crystal's structure or ground state is in some doubt; see the notes after the results.", "values": {"r²SCAN_gap_without_the_coupling_eV": 1.96, "r²SCAN_gap_with_the_coupling_eV": 1.96, "valence_top_at": "near k = (0.02, −0.33, 0.04)", "conduction_bottom_at": "near k = (−0.21, 0.25, 0.5)", "valence_spin_splitting_meV": 0, "valence_spin_splitting_coefficient_α_eV_Å": 0, "conduction_spin_splitting_meV": 0, "conduction_spin_splitting_coefficient_α_eV_Å": 0}, "structure": {"cell": {"a": 8.055, "b": 8.182, "c": 8.782, "alpha": 102.57, "beta": 112.11, "gamma": 89.22}, "sites": [["C", "2i", 0.0095, 0.1183, 0.1814], ["C", "2i", 0.0394, 0.1317, 0.7372], ["C", "2i", 0.1022, 0.0207, 0.8412], ["C", "2i", 0.1351, 0.9005, 0.3854], ["C", "2i", 0.1807, 0.1393, 0.3057], ["C", "2i", 0.2115, 0.7891, 0.5008], ["C", "2i", 0.2382, 0.4786, 0.0656], ["C", "2i", 0.3313, 0.6823, 0.7779], ["C", "2i", 0.3409, 0.6471, 0.938], ["C", "2i", 0.3483, 0.567, 0.2257], ["C", "2i", 0.4542, 0.7454, 0.0936], ["C", "2i", 0.4581, 0.7036, 0.2394], ["H", "2i", 0.0355, 0.792, 0.8972], ["H", "2i", 0.12, 0.2427, 0.7502], ["H", "2i", 0.1324, 0.4957, 0.6403], ["H", "2i", 0.1496, 0.3716, 0.049], ["H", "2i", 0.2359, 0.0417, 0.9397], ["H", "2i", 0.2728, 0.2451, 0.3267], ["H", "2i", 0.349, 0.5302, 0.3373], ["H", "2i", 0.4468, 0.931, 0.6098], ["H", "2i", 0.4541, 0.2237, 0.6377], ["H", "2i", 0.4646, 0.148, 0.9021], ["N", "2i", 0.1159, 0.6671, 0.5049], ["N", "2i", 0.2162, 0.5788, 0.627], ["N", "2i", 0.2335, 0.5164, 0.9239], ["N", "2i", 0.2443, 0.0323, 0.4056], ["N", "2i", 0.3918, 0.8202, 0.6099], ["N", "2i", 0.4226, 0.8094, 0.7769]], "relaxed_in": "r²SCAN+rVV10", "starting_structure": "a measured one from the Crystallography Open Database"}, "ground_state": {"method": "r²SCAN+rVV10", "program": "dft", "energy_above_hull_meV_per_atom": 268, "magnetic_order": "none"}, "notes_on_the_results": {"notes": ["Without the coupling, neither edge is a threefold level that lies clear of the other bands, so no split-off energy is given.", "The remaining notes are on the crystal's structure and ground state.", "In our tests on crystals of molecules, so narrow a gap in r²SCAN+rVV10 was typically 25 to 40% narrower than HSE06's, which may itself be too narrow."]}, "run_times": {"this_property": ["r²SCAN single point, 2 runs (56 atoms): 9 s (3×3×3 k-mesh) and 19 s (80 k-points) on 16 vCPUs (Intel Xeon).", "r²SCAN single point with band energies, 3 runs (56 atoms, 3×3×3 k-mesh): from 15 s (bands at 54 k-points) to 34 s (bands at 98 k-points) on 16 vCPUs, summing to 64 s.", "r²SCAN+SOC single point with band energies (56 atoms, 3×3×3 k-mesh, with a search for the band edges over many further k-points): 25 s on 16 vCPUs (AMD EPYC).", "Together these used 31 vCPU-minutes."]}}